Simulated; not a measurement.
{"formula": "RbPSe2S", "space_group": "Immm", "property": "phonon spectrum", "method": {"name": "harmonic phonons by finite displacements in r²SCAN+rVV10", "program": "The DFT code for the forces and phonopy 4.13 for the interpolation, with our own scripts for the force constants and sums", "known_error": "In our tests of r²SCAN on insulators without moments, the highest optical frequency at Γ, without any longitudinal shift, was typically 1.3% from the measured one (91 crystals) and the entropy at 298 K 1.2% (62), with nine in ten within about 6 and 4%, but one soft polar mode was 30% too low."}, "notes": ["The force constants are from frozen waves at 5 distinct wavevectors, on a superlattice that is at least 14 Å across.", "The LO–TO splitting is from Born charges and ε∞ found by perturbation theory with r²SCAN.", "The optical frequencies at Γ are without the shift of the longitudinal modes.", "The sums over the modes are given whether or not the crystal survives to each temperature, and leave out anharmonicity and thermal expansion.", "An instability between the calculated wavevectors could be missed, as could a weak one to a uniform strain.", "The Debye temperature is that of a Debye spectrum with the same mean frequency, and can lie far from the usual one, which rests on the sound waves.", "Wavevectors q are in the reciprocal axes of the conventional cell.", "The remaining notes are on the crystal's structure and ground state.", "The gap in r²SCAN+rVV10 is typically 20 to 30% too narrow, by our tests."], "caution": "Some of these results are doubtful; see the notes after them.", "values": {"has_imaginary_modes": false, "highest_frequency_cm-1": 538, "optical_frequencies_at_gamma_cm-1": [37, 39, 40, 52, 64, 65, 70, 71, 76, 78, 79, 110, 122, 142, 146, 147, 200, 202, 205, 302, 323, 367, 431, 503, 513, 514, 519], "highest_longitudinal_frequency_at_gamma_cm-1": 538, "frequencies_at_zone_boundary_cm-1": {"q = (0, 1/2, 1/2)": [16, 29, 34, 40, 44, 53, 55, 62, 69, 69, 70, 77, 81, 82, 105, 124, 143, 143, 151, 197, 204, 208, 302, 325, 367, 454, 500, 508, 514, 515], "q = (0, 0, 1)": [20, 31, 44, 45, 47, 52, 55, 66, 66, 68, 73, 76, 82, 85, 109, 124, 139, 145, 150, 195, 206, 212, 302, 325, 368, 458, 492, 496, 518, 520], "q = (1/2, 1/2, 0)": [30, 34, 43, 49, 52, 61, 62, 70, 72, 73, 74, 77, 81, 81, 99, 134, 134, 138, 144, 200, 201, 203, 301, 323, 366, 424, 493, 512, 512, 528], "q = (1/2, 0, 1/2)": [31, 35, 44, 47, 52, 56, 63, 68, 68, 69, 70, 80, 83, 87, 97, 137, 137, 138, 144, 199, 200, 203, 301, 323, 366, 431, 495, 508, 518, 532]}, "dispersion_cm-1": {"(ζ, 0, 0)": {"ζ = 0": [0, 0, 0, 37, 39, 40, 52, 64, 65, 70, 71, 78, 79, 84, 110, 122, 142, 146, 147, 200, 202, 205, 302, 323, 367, 431, 503, 513, 519, 538], "ζ = 1/2*": [28, 34, 42, 47, 50, 60, 62, 65, 67, 72, 73, 80, 84, 84, 101, 132, 137, 138, 145, 199, 201, 202, 300, 322, 366, 427, 495, 512, 516, 530], "ζ = 1": [20, 31, 44, 45, 47, 52, 55, 66, 66, 68, 73, 76, 82, 85, 109, 124, 139, 145, 150, 195, 206, 212, 302, 325, 368, 458, 492, 496, 518, 520]}, "(0, ζ, 0)": {"ζ = 0": [0, 0, 0, 37, 39, 40, 52, 64, 65, 70, 76, 78, 79, 83, 110, 122, 142, 146, 147, 200, 202, 205, 302, 323, 367, 431, 505, 513, 514, 519], "ζ = 1/2*": [17, 27, 34, 42, 42, 48, 52, 66, 67, 74, 74, 75, 76, 86, 108, 122, 144, 144, 147, 198, 205, 206, 302, 325, 367, 443, 498, 504, 515, 516], "ζ = 1": [20, 31, 44, 45, 47, 52, 55, 66, 66, 68, 73, 76, 82, 85, 109, 124, 139, 145, 150, 195, 206, 212, 302, 325, 368, 458, 492, 496, 518, 520]}, "(0, 0, ζ)": {"ζ = 0": [0, 0, 0, 37, 39, 40, 52, 64, 65, 70, 71, 76, 79, 85, 110, 122, 142, 146, 147, 200, 202, 205, 302, 323, 367, 485, 503, 513, 514, 519], "ζ = 1/2*": [4, 28, 40, 41, 42, 45, 49, 60, 67, 69, 74, 77, 79, 85, 106, 125, 142, 143, 152, 197, 204, 207, 301, 324, 368, 469, 498, 505, 519, 522], "ζ = 1": [20, 31, 44, 45, 47, 52, 55, 66, 66, 68, 73, 76, 82, 85, 109, 124, 139, 145, 150, 195, 206, 212, 302, 325, 368, 458, 492, 496, 518, 520]}}, "density_of_states": {"bin_width_cm-1": 40, "percent_of_modes": [8, 33, 9, 13, 3, 7, 0, 3, 3, 3, 2, 2, 11, 3]}, "mean_frequency_cm-1": 185, "mean_frequency_by_element_cm-1": {"Rb": 66, "P": 381, "Se": 119, "S": 241}, "debye_temperature_of_the_mean_frequency_K": 355, "widest_gap_cm-1": 88, "branch_groups": [{"branches": 14, "range_cm-1": [0, 87], "kinetic_energy_percent": {"Se": 48, "Rb": 42}}, {"branches": 1, "range_cm-1": [96, 110], "kinetic_energy_percent": {"Se": 87, "Rb": 11}}, {"branches": 4, "range_cm-1": [122, 152], "kinetic_energy_percent": {"Se": 51, "S": 36, "P": 12}}, {"branches": 3, "range_cm-1": [195, 212], "kinetic_energy_percent": {"Se": 43, "S": 38, "P": 18}}, {"branches": 1, "range_cm-1": [300, 303], "kinetic_energy_percent": {"S": 53, "Se": 44}}, {"branches": 1, "range_cm-1": [322, 325], "kinetic_energy_percent": {"P": 52, "S": 48}}, {"branches": 1, "range_cm-1": [365, 368], "kinetic_energy_percent": {"S": 82}}, {"branches": 1, "range_cm-1": [424, 485], "kinetic_energy_percent": {"P": 71, "S": 20}}, {"branches": 4, "range_cm-1": [492, 538], "kinetic_energy_percent": {"P": 76, "S": 13, "Se": 11}}], "zero_point_energy_meV_per_atom": 34.5, "vibrational_free_energy_meV_per_atom": {"50 K": 33, "100 K": 26, "200 K": 1, "298 K": -35, "600 K": -185, "1000 K": -443}, "vibrational_entropy_J_per_K_mol_atoms": {"50 K": 8.3, "100 K": 17.6, "200 K": 30.3, "298 K": 39.0, "600 K": 55.4, "1000 K": 68.0}, "isochoric_heat_capacity_J_per_K_mol_atoms": {"50 K": 10.9, "100 K": 16.0, "200 K": 20.6, "298 K": 22.5, "600 K": 24.3, "1000 K": 24.7}, "isochoric_specific_heat_at_298_K_J_per_g_K": 0.368, "mean_on_site_force_constant_N_per_m": {"Rb": 24, "P": 316, "Se": 119, "S": 144}, "rms_displacement_along_one_axis_at_298_K_Å": null, "rms_displacement_along_one_axis_at_0_K_Å": null, "rms_displacement_by_axis_at_298_K_Å": null}, "structure": {"cell": {"a": 7.191, "b": 8.583, "c": 9.417}, "sites": [["Rb", "4g", 0, 0.2641, 0], ["P", "4i", 0, 0, 0.3427], ["Se", "8m", 0.2539, 0, 0.2263], ["S", "4h", 0, 0.1819, 0.5]], "relaxed_in": "r²SCAN+rVV10", "starting_structure": "a calculated one, made by putting other elements into a structure from the Materials Project or the Crystallography Open Database and relaxing it with the learned potential PET-OMat"}, "ground_state": {"method": "r²SCAN+rVV10", "program": "dft", "energy_above_hull_meV_per_atom": 13, "magnetic_order": "none"}, "notes_on_the_results": {"notes": ["No mode is imaginary at the wavevectors that were calculated. Between them the interpolation dips to 5i cm⁻¹ in a few modes, which is probably its own error. Calculated directly at q = (0, 0, 1/3), where it gave 5i, the lowest mode is 11 cm⁻¹.", "The zone's boundary is listed only where a wave doubles the cell. The softest mode there has 44% of its kinetic energy on Se, 25% on S, 20% on Rb and 11% on P. S moves furthest.", "The displacements are unsettled and may be far off, and the sums at 50 to 200 K are less sure than the rest, since they rest on the longest waves, which the interpolation makes too soft.", "The dispersion's lines are in the reciprocal axes of the conventional cell, and run from Γ up to the wave that doubles the primitive cell. A point with * is interpolated, which is least sure for the lowest branches, and can make a real mode imaginary. At ζ = 0 the longitudinal modes have their shift for that direction. Here the interpolation may well make the lowest modes too soft."]}, "run_times": {"this_property": ["r²SCAN+rVV10 single point (10 atoms, 128 k-points): 29 s on 4 vCPUs (Intel Xeon).", "r²SCAN+rVV10 single point, 49 runs: from 10 s (10 atoms, 128 k-points) to 1.7 min (60 atoms, 16 k-points) on 16 vCPUs, summing to 29 min.", "r²SCAN DFPT permittivity and Born charges with their ground state (10 atoms, 96 k-points, further k-points of its own for the field's response): 54 s on 16 vCPUs (Intel Xeon).", "phonopy, phonon spectrum and thermal properties from given force constants (10 atoms): 5 s on 4 vCPUs (Intel Xeon).", "phonopy, phonon density of states from given force constants (10 atoms): 3 s on 4 vCPUs (Intel Xeon).", "phonopy, phonon dispersion from given force constants (10 atoms): 2 s on 4 vCPUs (AMD EPYC).", "Together these used 8.0 vCPU-hours."]}}